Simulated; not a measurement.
{"formula": "Ba4CaSn3O12", "space_group": "Im-3m", "property": "Mössbauer parameters", "of": {"nucleus": "119Sn"}, "method": {"name": "r²SCAN", "program": "dft", "known_error": "In our tests its isomer shifts missed 27 measured ones by 0.12 mm/s on average, and its splittings were typically a quarter off, and too large for tin(II)."}, "notes": ["The parameters are for atoms at rest. Velocities are for the γ ray of 23.87 keV. The splitting has the sign of eQVzz, for the excited level's tabulated quadrupole moment Q of −132 mb (Stone, IAEA, INDC(NDS)-0833, 2021).", "The hyperfine field rests on the calculated magnetic order, leaves out its orbital and dipolar parts, and isn't given as a value. At Sb in Pd₂MnSb it was 15% too large (Phys. Rev. C 13, OSTI 7362589).", "The isomer shift is against CaSnO₃ or SnO₂, from the density at the nucleus by a straight line that is fitted to the measured shifts of 27 sites. How well it ranks similar crystals hasn't been tested.", "Spin–orbit coupling is left out, which can move the gradients at and beside Sn. In our tests it moved some heavy elements' by next to nothing, and Bi's in Bi₂Se₃ by over half.", "The gradients are those of the magnetic state, whose order, uneven filling of the orbitals or slight distortion can give a site a gradient or an asymmetry that the structure's symmetry forbids.", "The remaining notes are on the crystal's structure and ground state.", "r²SCAN can give a metal moments that are too large, or that the real one lacks, and can choose the wrong order."], "caution": "The crystal's structure or ground state is in some doubt; see the notes after the results.", "structure": {"cell": {"a": 8.435}, "sites": [["Ba", "8c", 0.25, 0.25, 0.25], ["Ca", "2a", 0, 0, 0], ["Sn", "6b", 0, 0.5, 0.5], ["O", "12d", 0.25, 0, 0.5], ["O", "12e", 0.2654, 0, 0]], "relaxed_in": "r²SCAN", "starting_structure": "a calculated one from the Alexandria database"}, "values": {"sites": {"Sn": {"isomer_shift_mm_per_s": 0.17, "quadrupole_splitting_mm_per_s": 1.52, "Vzz_1e21_V_per_m2": -18.3, "asymmetry": 0, "Vzz_axis": "along ⟨100⟩ (towards a neighbouring O)", "contact_hyperfine_field_T": null}}}, "ground_state": {"method": "r²SCAN", "program": "dft", "energy_above_hull_meV_per_atom": 83, "magnetic_order": "ferromagnetic"}, "notes_on_the_results": {"notes": ["At Sn the calculation gives a contact hyperfine field of −12.6 T, counted as positive along the crystal's net spin moment.", "By Löwdin's projections, Sn's valence shell holds 0.77 s and 1.51 p electrons, of which the p orbital along the axis of Vzz holds 0.52 electrons, and the two across it 0.50 each on average. These counts move charge from anions to cations, so they compare only between sites with like neighbours, and to about 0.03 electron. In our tests an imbalance of under 0.2 electron followed the gradient poorly. In a few test crystals an s electron was worth about +3.6 mm/s of shift, and a p electron −0.4.", "The remaining notes are on the crystal's structure and ground state.", "The ground state's Fermi level lies about 0.3 eV below a gap of about 3.5 eV, with 2 holes between them for every 20 atoms. The crystal's carriers and moments are those of holes in its anions' p bands. A functional without exact exchange spreads such holes too far, and so can a hybrid on the same symmetric structure. A real crystal would probably trap them, on single anions or in bonds between two, and not be a magnetic metal."]}, "run_times": {"this_property": ["r²SCAN single point with electric field gradients, 2 runs (20 atoms, spin-polarised): 10 s (7×7×7 k-mesh) and 37 s (9×9×9 k-mesh) on 16 vCPUs.", "r²SCAN single point (20 atoms, 8×8×8 k-mesh, spin-polarised): 16 s on 16 vCPUs (AMD EPYC).", "Together these used 17 vCPU-minutes."]}}